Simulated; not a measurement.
{"formula": "RuAl2", "space_group": "I4/mmm", "property": "phonon-limited electrical resistivity", "method": {"name": "An attempt at harmonic phonons and their coupling to the electrons by linear response in r²SCAN, without spin–orbit coupling, and then at the Boltzmann equation, whose result our own script scales to the converged plasma energy", "program": "dft"}, "notes": ["The DFT code relaxed the crystal again in r²SCAN, where its volume is the same. Linear response gave its harmonic phonons and their coupling to the electrons, on a mesh that stands for a supercell 12 Å wide. The electrons' smearing of 0.4 eV, with which the phonons were calculated, can hide a weak charge-density wave. For the sums over the Fermi surface, the phonons and their coupling were interpolated onto a much denser mesh.", "The remaining notes are on the crystal's structure and ground state.", "A real form can lie above another if it is made at high pressure or temperature. DFT can also misrank two forms, as r²SCAN puts rutile above anatase, and hcp Co above bcc."], "caution": "Some of these results are doubtful; see the notes after them.", "values": {"resistivity_300K_microohm_cm": null}, "structure": {"cell": {"a": 3.122, "c": 8.445}, "sites": [["Ru", "2a", 0, 0, 0], ["Al", "4e", 0, 0, 0.3409]], "relaxed_in": "r²SCAN", "starting_structure": "a calculated one from the Materials Project"}, "ground_state": {"method": "r²SCAN", "program": "dft", "energy_above_hull_meV_per_atom": 20, "magnetic_order": "none"}, "notes_on_the_results": {"notes": ["No value is given. It is a semimetal or a poor metal, with a plasma energy of 0.5 eV in r²SCAN, whose few carriers depend too much on the functional and the mesh.", "The run's numbers follow all the same. They may be far off.", "By the Boltzmann equation, phonons give a perfect crystal 54.4 μΩ cm at 300 K, as the inverse of its mean conductivity. It is 72.7 in the plane of a and b, and 36.2 along c.", "Carriers, in r²SCAN: a plasma energy of 0.46 eV, 0.03 states per eV per atom at the Fermi level, and a root mean square speed of 0.18 × 10⁶ m/s. The plasma energy is a root mean square over directions. It is 0.415 in the plane of a and b, and 0.548 along c.", "Scattering: λ = 0.03, and λ_tr = 0.02 with each collision counted by how much it turns the current. Half of λ_tr comes from phonons under 36.9 meV. The lifetime, by Drude's formula, is 418 fs.", "In μΩ cm, the resistivity is 1207 λ_tr over the square of the plasma energy in eV, times 0.82 for how fully 300 K excites the phonons, and times 0.50 for the rest: the current favours the states that scatter least, and the bands change within kT of the Fermi level. With only the temperature and the phonons' excitation changed, as in Ziman's formula, it rises by 0.457% per K at 300 K, and falls to 3.00 μΩ cm at 77 K, where that formula errs high. Half of the resistivity at 77 K comes from phonons under 26.2 meV.", "The mean free path, weighted by the current, is 87.0 nm. A square wire 8 nm wide along c, the best of three directions at right angles, would have 317 μΩ cm, if its walls scatter every electron diffusely. Wires in other directions may differ: in our two tests on cubic metals, they gave up to 7% more in NiAl, and about twice as much in ReO₃.", "By Drude's formula, the resistivity is scaled from the plasma energy on the Fermi surface's mesh to the converged one. The mean free path isn't scaled, and its change with the mesh isn't given. With an eighth of the points on the mesh for the Fermi surface, the resistivity comes out within 1%, and the wire's differs by 1%. The density of states on the mesh for the Fermi surface is 23% above the converged one, so λ is probably about as much too high. The figure that is given for the states at the Fermi level is the converged one, and not the mesh's. The phonons' own mesh wasn't refined. At q = (0.5, 0, 0.5) in the reciprocal axes of the cell that is given, where a distortion would double the primitive cell, the phonons are merely interpolated, so an instability there could be missed.", "The remaining notes are on the crystal's structure and ground state.", "The crystal lies 20 meV per atom above another structure of this formula, one from the Materials Project in space group Fddd.", "The ground state's bands, in r²SCAN, touch or overlap only slightly, and that functional can close a real gap."], "on_the_method": {"known_error": "In our tests it gave 0.35 to 1.6 times the measured resistivities of 37 compounds, and typically 0.85 times. Those runs had passed the checks that this one failed."}}, "run_times": {"this_property": ["r²SCAN single point (3 atoms, 200 k-points): 7 s on 4 vCPUs (Intel Xeon).", "r²SCAN relaxation, 2 runs (3 atoms, 3 steps): 6 s (512 k-points) and 8 s (864 k-points) on 4 vCPUs (Intel Xeon).", "r²SCAN relaxation (3 atoms, 5,400 k-points, 3 steps): 7 s on 16 vCPUs (Intel Xeon).", "r²SCAN DFPT electron–phonon coupling with its ground state, Boltzmann resistivity and Eliashberg equations (3 atoms, 864 k-points, 32-point q-mesh, 16,384-point fine k- and q-mesh): 91 min on 32 vCPUs (Intel Xeon).", "Together these used 49 vCPU-hours."]}}